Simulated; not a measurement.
{"formula": "NiGe", "space_group": "Pnma", "property": "dilute substitutional solute", "of": {"solute": "Ta"}, "method": {"name": "r²SCAN supercell, relaxed in a fixed cell and corrected for its strain", "program": "dft", "known_error": "In pure non-magnetic metals, plain r²SCAN missed 22 measured heats of solution by 0.13 eV on average and up to 0.5, 32 changes of volume by 0.6 Å³ and up to 3.8, with transition metals' the worst, and 18 bindings with a vacancy by 0.07 eV and up to 0.2, and all three heats at saturation were 0.3 to 0.7 eV too high; no compound was checked."}, "notes": ["One atom of Ta took the place of one of Ni or Ge in a supercell of 64 atoms that repeats every 10.5 Å, and the atoms were relaxed in the fixed cell. Each of two unlike sites was calculated.", "No site between the atoms was calculated. Each relaxation kept its starting symmetry, so a lower form with less would have been missed. Zero-point motion and the entropy of vibrations are left out."], "values": {"replaces": "Ni", "heat_of_solution_from_its_element_eV": 1.05, "chemical_potential_of_the_replaced_atom_for_that_heat_from_its_element_eV": -0.53, "heat_of_solution_at_saturation_eV": 1.87, "change_of_volume_Å3_per_solute_atom": 11.1}, "structure": {"cell": {"a": 5.317, "b": 3.443, "c": 5.807}, "sites": [["Ni", "4c", 0.0049, 0.25, 0.1924], ["Ge", "4c", 0.1906, 0.25, 0.5857]], "relaxed_in": "r²SCAN", "starting_structure": "a measured one from the Crystallography Open Database"}, "ground_state": {"method": "r²SCAN", "program": "dft", "energy_above_hull_meV_per_atom": 0, "magnetic_order": "none"}, "notes_on_the_results": {"notes": ["Its heat of solution on Ni is 1.05 eV, counted from bcc Ta (space group Im-3m). That is for the growth of the host that favours the solute most, with a chemical potential, counted from the element at 0 K, of −0.53 eV for Ni, in equilibrium with elemental Ge. It would be 1.13 eV on Ge, in the growth that favours each. At saturation the heat on Ni is 1.87 eV, with chemical potentials, counted from the elements at 0 K, of −0.82 eV for Ta and −0.53 eV for Ni, in equilibrium with elemental Ge and solid TaNiGe from the Materials Project. The higher that is, the less dissolves.", "Relaxing moves the nearest atoms: 6 Ge by 0.04 to 0.23 Å outwards; 2 Ni by 0.03 Å outwards on average. By the cell's stress and the host's bulk modulus, each atom of Ta would swell the crystal by 11.1 Å³, or 83% of a mean atom's volume. For the fixed cell's strain, 0.05 eV has been taken off its energy there. For so large a misfit, larger cells changed the heats by up to 0.2 eV in our tests. The Ta has next to no moment."]}, "run_times": {"this_property": ["Choice of a supercell: 3 s on 16 vCPUs (Intel Xeon).", "r²SCAN single point, 7 runs: from 8 s (8 atoms, 1,536 k-points) to 4.4 min (64 atoms, 192 k-points) on 16 vCPUs (AMD EPYC), summing to 13 min.", "r²SCAN relaxation in a fixed cell, 4 runs (64 atoms, 3×3×3 k-mesh): from 83 s (4 steps) to 2.0 min (6 steps) on 16 vCPUs (AMD EPYC), summing to 6.7 min.", "Together these used 5.2 vCPU-hours.", "Its runs, timed or not, include those on the perfect crystal, but not any shared ones behind its elements' energies and its competing phases."]}}